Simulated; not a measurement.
{"formula": "Al2SiO5", "space_group": "Pnma", "property": "point defect", "of": {"defect": "Co on Al's site", "site": ["Al", "4a", 0, 0, 0]}, "method": {"name": "HSE06 supercell at one k-point, with the atoms held where r²SCAN left them after a search in PBEsol, and corrected for its size", "program": "VASP 6.6.1, with our DFT code for the band gap and the permittivities, and pydefect 0.10.1 for the correction", "known_error": "Twelve levels of V to Ni in five semiconductors, none an oxide or halide, lay 0.2 eV too near the valence band on average and up to 0.75."}, "notes": ["VASP then ran HSE06 on five of the defect's structures and on the perfect cell, with the atoms held. Those are the states that were stable in r²SCAN or might become so, with any other spin that lay lowest in PBEsol but that neither of the two could hold, and the hybrid hasn't tested any other charge. The valence-band top is the perfect cell's highest level, moved by r²SCAN's step from its k-point to the true top, and the gap of 7.1 eV is HSE06's by our DFT code.", "An electron that might trap itself beside it wasn't sought.", "The remaining notes are on the crystal's structure and ground state.", "The gap in r²SCAN is typically 20 to 30% too narrow, by our tests."], "caution": "Some of these results are doubtful; see the notes after them.", "values": {"stable_charges": null, "transition_levels": null}, "structure": {"cell": {"a": 7.68, "b": 5.767, "c": 7.499}, "sites": [["Al", "4a", 0, 0, 0], ["Al", "4c", 0.1549, 0.25, 0.3575], ["Si", "4c", 0.3403, 0.25, 0.8464], ["O", "4c", 0.0017, 0.25, 0.5231], ["O", "4c", 0.0665, 0.25, 0.1431], ["O", "4c", 0.4091, 0.25, 0.6399], ["O", "8d", 0.2227, 0.0143, 0.8742]], "relaxed_in": "r²SCAN", "starting_structure": "a measured one from the Crystallography Open Database"}, "ground_state": {"method": "r²SCAN", "program": "our DFT code", "energy_above_hull_meV_per_atom": 0, "magnetic_order": "none"}, "notes_on_the_results": {"notes": ["Charges from +2 to −2 were calculated, in a supercell of 64 atoms whose images lie 9.5 Å apart. There, at one mean-value k-point, away from Γ, VASP relaxed 28 defect structures with PBEsol, and then, with r²SCAN, the best at each charge that the defect held. A relaxation stops, often at its first step in the second functional, once it is predicted to gain under 4 meV more in the first or 8 meV in the second, and that gain is counted. One that runs out of steps may have up to 50 meV left. The size correction (after Kumagai and Oba) uses a static permittivity of 6.5 to 7.5 by axis. Of two sites it is on the one that is lowest at a charge of 0, by 2.01 eV in PBEsol. Its other charges were started only there, and on another site its levels may differ.", "Its levels in HSE06 aren't settled, since not every run finished soundly.", "Counting from the valence-band top, the study from r²SCAN's energies, in the same gap, has (+1/0) at 1.24 eV; (0/−1) at 3.44 eV.", "These further numbers aren't settled. By HSE06's own states, at +1, 0, −1 and −2, (+1/0) lies 0.53 eV above the valence-band top, and (0/−1) lies 2.76 eV above the valence-band top.", "Another form of this crystal is 5 meV per atom lower, so this one may be unstable to a distortion that this supercell can't hold."]}, "run_times": {"this_property": ["Our DFT code, r²SCAN single point (32 atoms, 36 k-points): 11 s on 4 vCPUs (AMD EPYC).", "Our DFT code, HSE06 single point with band energies (32 atoms, 16 k-points, bands at 2 k-points): 62 s on 16 vCPUs (AMD EPYC).", "Our DFT code, r²SCAN single point with band energies (32 atoms, 54 k-points, bands at 4 k-points): 15 s on 4 vCPUs (AMD EPYC).", "Our DFT code, r²SCAN DFPT Γ-point phonons, permittivity and Born charges with their ground state (32 atoms, 36 k-points, further k-points of its own for the field's response): 47 s on 16 vCPUs (AMD EPYC).", "pydefect, finite-size charge corrections, 31 runs: 1 to 4 s each on 4 vCPUs, summing to 66 s.", "Its runs, timed or not, include those on the perfect crystal, and the semilocal search for the defect's structures."]}}